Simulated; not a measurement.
{"formula": "Ag3Al2F9", "space_group": "R-3c", "property": "electric field gradients and quadrupole couplings", "method": {"name": "r²SCAN", "program": "dft", "known_error": "In our tests on 74 crystals, 83 quadrupole couplings of various elements lay typically 10% from the measured ones, and within 25% four times in five, though small ones can be far off."}, "notes": ["The gradients are for atoms at rest. Vzz is the tensor's principal value of largest size. A coupling is the size of eQVzz/h, for the isotope's tabulated quadrupole moment Q (Stone, IAEA, INDC(NDS)-0833, 2021). A site's number counts its element's sites in the structure's order.", "The remaining notes are on the crystal's structure and ground state.", "r²SCAN puts Cu's and Ag's filled d levels too high, so such a compound's gap is typically 1 to 2 eV too narrow, and can close."], "caution": "Some of these results are doubtful; see the notes after them.", "values": {"sites": {"Ag": {"Vzz_1e21_V_per_m2": 1.04, "asymmetry": 0.96}, "Al": {"Vzz_1e21_V_per_m2": 1.04, "asymmetry": 0.0, "Vzz_axis": "along c", "isotope": "27Al", "quadrupole_coupling_size_MHz": 3.7, "highest_NQR_line_MHz": 1.11}, "F1": {"Vzz_1e21_V_per_m2": -5.74, "asymmetry": 0.4}, "F2": {"Vzz_1e21_V_per_m2": 4.89, "asymmetry": 0.66}}}, "structure": {"cell": {"a": 9.382, "c": 13.345}, "sites": [["Ag", "18e", 0.3454, 0, 0.25], ["Al", "12c", 0, 0, 0.1502], ["F", "18e", 0.855, 0, 0.25], ["F", "36f", 0.0056, 0.1676, 0.4091]], "relaxed_in": "r²SCAN", "starting_structure": "a calculated one from the Alexandria database"}, "ground_state": {"method": "r²SCAN", "program": "dft", "energy_above_hull_meV_per_atom": 90, "magnetic_order": "none"}, "notes_on_the_results": {"notes": ["By Löwdin's projections, Al's p orbital along the axis of Vzz holds 0.37 electrons, and the two across it 0.39 each on average. These counts move charge from anions to cations, so they compare only between sites with like neighbours, and to about 0.03 electron. In our tests an imbalance of under 0.2 electron followed the gradient poorly.", "Where the asymmetry is near 1, Vzz's sign and axis say little."]}, "run_times": {"this_property": ["r²SCAN single point with electric field gradients (28 atoms, 112 k-points): 18 s on 4 vCPUs (AMD EPYC).", "r²SCAN single point (28 atoms, 112 k-points): 26 s on 4 vCPUs (AMD EPYC).", "Together these used 2.9 vCPU-minutes."]}}